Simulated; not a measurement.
{"what": "The least recoil energy that knocks H₂O off a surface, as in sputtering and in the ion step of plasma atomic layer etching", "surface": "hydroxylated monoclinic HfO₂(-111), with 2.3 terminal OH, 2.3 bridging OH and 2.3 H₂O per nm²", "kick": "It's given to the group H₂O, led by its O, along the outward normal. All its atoms get the same velocity, whereas a real collision usually hits one. Of a recoil of the O alone, only 89% would be the motion of the group as a whole, so its threshold could be quite different.", "series": "Other records change the material, its ending, the modifier, its coverage, the kicked atoms or the angle.", "method": "Born–Oppenheimer molecular dynamics in plane-wave PAW DFT, with r²SCAN in VASP, a cutoff of 400 eV and no dipole correction. It has Γ alone, Gaussian smearing of 0.08 eV, whose free energy it follows, and the PAW files H, Hf_pv and O.", "search": "The kicked atoms are given one common velocity, and the rest start still, at 0 K. Velocity Verlet moves them on VASP's forces, with no thermostat and a time step that keeps each move under about 0.1 Å. As bonds stretch, the electrons are solved again from spin-polarised starts, and a lower state is taken. A trial near the threshold then goes back to about where that state became the lower. The energy that it still gains is added to the outward motion of the kicked atoms and their ligands. A trial ends once the leading atom has turned back, or has come clear, with whatever it carries, by 2.5 Å more than the covalent radii's sum and at least 4 Å, or by 0.8 Å less once it's over the whole slab and pulled by under 0.2 eV/Å. One that does neither in 1.6 ps or 700 steps, or that nears the slab's next image, counts as not leaving. One that is clear counts as leaving if it has energy to spare. That is its kinetic energy along the normal, less the binding that remains and the numerical drift of the total energy, of which a hot molecule, or one with atoms that weren't kicked, is charged only its rise's share. The binding comes from the slab and the fragment calculated apart, each neutral and as it stands. Kicks are tried until one that takes it off and one that doesn't lie within 6%. That assumes that a stronger kick never does less, which can fail where the atom runs into others or can take them with it. Where that seemed likely, a weaker kick was tried too.", "limits": "This is one site and one direction, and counts only the first flight. What leaves is taken to be neutral, and the electrons stay in their lowest state that was found. Their total spin is free to change, which a real flight may be too quick for, and would then cost more. There are no vibrations, which would spread the threshold, and no spin–orbit coupling, which would lower it for a heavy open-shell atom. It isn't the ion energy at which sputtering begins, since an ion passes on only part of its energy, and that has to be turned outwards.", "check_against_measurements": "Three thresholds in r²SCAN were checked against electron-beam damage. A threshold's largest part is the energy to free an atom, which was checked by 24 elements' cohesive energies, without zero-point or spin–orbit terms. In r²SCAN those are a mean of 0.36 eV (6%) off, and the differences between elements 0.51 eV (25%), of which 94% have the right sign. The three thresholds meet the marks that were set beforehand, and those differences miss theirs, of 20%. Neither check has a surface of this sort, so it's unchecked.", "slab": "Hf₃₆H₂₄O₈₄, over 131 Å². The slab was cut from the bulk crystal, with 3 trilayers, of which the lowest is held. Water was partly split on it, at places that were sought with the learned potential PET-MAD and ranked in r²SCAN+rVV10. Its back has the same ending, which is held too. Its lattice is r²SCAN+rVV10's, from our DFT code. Its free atoms were relaxed in r²SCAN in VASP, to a largest force of 0.03 eV/Å.", "threshold_in_r²SCAN": {"eV": 1.53, "between_eV": [1.507, 1.59], "found": "where the spare energy vanishes, by interpolation", "the_O_leaves_just_above_it_as": "H₂O", "ratio_to_the_frozen_removal_energy": 0.92}, "the_kicked_atoms": {"about": "In r²SCAN, before the kick. Bonds are judged by distance, up to 1.25 times the covalent radii's sum, but none is counted between a compound's cations, and only one for an H on a non-metal. Bader's charges scatter by about 0.1 e between like atoms.", "kicked_mass_Da": 18.0, "depth_of_the_O_under_the_highest_atom_Å": 0.25, "bonds_to_the_rest_Å": {"O–Hf": [2.28]}, "bonds_within_the_group_Å": {"O–H": [0.97, 1.01]}, "Bader_charges_e": {"the_kicked_O": -1.38, "the_whole_group": 0.02, "mean_of_the_atoms_that_hold_it": {"Hf": 2.65}}, "the_slab's_gap_on_these_k_points_eV": 4.93}, "frozen_removal_energy": {"about": "The energy to take the kicked atoms far away with every atom frozen, theirs and the slab's, as single points on the r²SCAN structure. The slab and the free atoms are each neutral, and each the lowest that a few starting spins led to. The other methods start from r²SCAN's electronic states, and only rVV10 has long-range dispersion. Nothing relaxes, so it's more than a desorption energy.", "eV": {"r²SCAN": 1.67, "r²SCAN+rVV10": 1.82, "PBEsol": 1.66, "RPBE": 1.03, "HSE06": 1.51}, "the_methods": "agree that it costs energy", "spread_eV": 0.79, "spread_%_of_r²SCAN's": 47.3, "moments_in_r²SCAN_μB": {"free H₂O": 0, "the slab that is left": 0.0}}, "trials_in_r²SCAN": [{"kick_eV": 1.507, "outcome": "H₂O comes clear, but would fall back", "after_fs": 156, "steps_calculated": 104, "highest_rise_of_the_group's_centre_Å": 3.1, "binding_that_remains_eV": 0.08, "spare_eV": -0.03, "drift_of_the_total_energy_%_of_the_kick": 4.7}, {"kick_eV": 1.59, "outcome": "H₂O leaves", "after_fs": 129, "steps_calculated": 86, "highest_rise_of_the_group's_centre_Å": 2.98, "binding_that_remains_eV": 0.09, "spare_eV": 0.06, "drift_of_the_total_energy_%_of_the_kick": 4.3}, {"kick_eV": 2.644, "outcome": "H₂O leaves", "after_fs": 69, "steps_calculated": 46, "highest_rise_of_the_group's_centre_Å": 2.88, "kinetic_energy_along_the_normal_eV": 1.25, "binding_that_remains_eV": 0.1, "spare_eV": 1.09, "drift_of_the_total_energy_%_of_the_kick": 2.2}], "the_slowest_flight_that_left": {"about": "In r²SCAN, after the kick of 1.59 eV. The rise, the kinetic energy and the pull are along the normal, for the centre of mass of the kicked atoms with any ligands that hung on them, less any that have broken away. Their moment is that within the PAW spheres, which hold only part of it.", "columns": ["fs", "rise_Å", "kinetic_energy_eV", "the_cell's_potential_energy_eV", "pull_back_eV_per_Å", "moment_μB"], "rows": [[13.3, 0.52, 1.16, 0.4, 1.05, 0.0], [29.8, 1.03, 0.74, 0.84, 0.59, 0.0], [49.3, 1.53, 0.49, 1.07, 0.38, 0.0], [71.8, 2.0, 0.35, 1.16, 0.0], [100.3, 2.51, 0.27, 1.21, 0.09, 0.0]], "hardest_pull_eV_per_Å": 1.1, "at_a_rise_of_Å": 0.41, "as_H₂O_comes_clear": {"angle_from_the_normal_deg": 24, "kinetic_energy_of_its_sideways_motion_eV": 0.04, "kinetic_energy_of_its_rotation_and_vibration_eV": 0.0, "kinetic_energy_of_the_slab_eV": 0.12, "largest_move_of_an_atom_of_the_slab_Å": 0.57}}, "tests_of_the_method": {"The frozen removal energy in r²SCAN on a shifted 2×2 mesh": {"eV": 1.67, "difference_eV": 0.0, "difference_%": 0.0}, "The frozen removal energy in r²SCAN with harder or semicore PAW files at 600 eV": {"eV": 1.64, "difference_eV": -0.03, "difference_%": -1.9}}, "structure": {"about": "In Å, with atoms counted from 0.", "cell": [[11.87, 0.0, 0.0], [-4.945, 11.033, 0.0], [0.0, 0.0, 25.4]], "symbols": ["H", "H", "H", "H", "H", "H", "H", "H", "H", "O", "O", "O", "O", "O", "O", "H", "H", "H", "O", "O", "O", "O", "O", "O", "O", "O", "O", "Hf", "Hf", "Hf", "Hf", "Hf", "Hf", "O", "O", "O", "O", "O", "O", "Hf", "Hf", "Hf", "Hf", "Hf", "Hf", "O", "O", "O", "O", "O", "O", "O", "O", "O", "O", "O", "O", "O", "O", "O", "O", "O", "O", "Hf", "Hf", "Hf", "O", "O", "O", "Hf", "Hf", "Hf", "Hf", "Hf", "Hf", "O", "O", "O", "Hf", "Hf", "Hf", "O", "O", "O", "O", "O", "O", "O", "O", "O", "O", "O", "O", "O", "O", "O", "O", "O", "O", "Hf", "Hf", "Hf", "Hf", "Hf", "Hf", "O", "O", "O", "O", "O", "O", "Hf", "Hf", "Hf", "Hf", "Hf", "Hf", "O", "O", "O", "O", "O", "O", "O", "O", "O", "H", "H", "H", "O", "O", "O", "O", "O", "O", "H", "H", "H", "H", "H", "H", "H", "H", "H"], "positions": [[6.436, 7.677, 2.0], [5.781, 0.335, 2.001], [0.175, 4.016, 2.002], [3.403, 8.965, 2.148], [2.74, 1.61, 2.149], [9.008, 5.277, 2.155], [2.27, 3.106, 2.204], [2.93, 10.46, 2.204], [8.532, 6.772, 2.204], [3.746, 9.864, 2.249], [3.085, 2.509, 2.249], [-2.521, 6.178, 2.25], [7.226, 7.679, 2.548], [6.57, 0.337, 2.549], [0.964, 4.016, 2.55], [-3.86, 9.795, 2.774], [7.351, 2.435, 2.778], [1.745, 6.111, 2.779], [-3.345, 10.486, 3.223], [2.26, 6.805, 3.224], [7.866, 3.129, 3.224], [-0.58, 7.831, 3.784], [10.631, 0.476, 3.784], [5.026, 4.154, 3.785], [4.208, 0.469, 3.934], [4.867, 7.824, 3.936], [-1.398, 4.146, 3.936], [-1.699, 9.63, 4.337], [9.511, 2.274, 4.338], [3.906, 5.952, 4.338], [-1.828, 6.225, 4.42], [4.438, 9.903, 4.42], [3.778, 2.548, 4.42], [-2.974, 8.031, 4.483], [8.237, 0.675, 4.486], [2.632, 4.353, 4.487], [1.75, 1.951, 4.561], [2.41, 9.307, 4.561], [8.016, 5.628, 4.565], [6.253, 0.118, 4.598], [6.913, 7.473, 4.598], [0.649, 3.796, 4.598], [1.161, 7.751, 4.899], [0.501, 0.396, 4.9], [6.766, 4.074, 4.9], [6.476, 9.449, 5.198], [5.815, 2.093, 5.198], [0.21, 5.771, 5.199], [0.077, 9.586, 5.479], [-0.583, 2.231, 5.48], [5.682, 5.909, 5.48], [-2.731, 10.466, 5.805], [2.873, 6.789, 5.806], [8.479, 3.11, 5.806], [3.742, 2.849, 6.461], [-1.862, 6.527, 6.461], [4.403, 10.204, 6.461], [7.276, 7.514, 6.845], [6.616, 0.158, 6.845], [1.011, 3.836, 6.845], [0.208, 0.296, 7.016], [0.868, 7.651, 7.016], [6.473, 3.974, 7.016], [6.118, 9.351, 7.361], [5.458, 1.995, 7.361], [-0.147, 5.673, 7.361], [4.867, 7.767, 7.602], [4.207, 0.412, 7.603], [-1.398, 4.09, 7.602], [5.998, 5.972, 7.616], [0.393, 9.649, 7.616], [-0.267, 2.294, 7.616], [2.908, 7.16, 7.809], [8.513, 3.482, 7.809], [-2.697, 10.837, 7.809], [-1.565, 9.04, 7.818], [4.04, 5.362, 7.818], [9.645, 1.685, 7.819], [2.792, 3.777, 8.041], [-2.814, 7.455, 8.041], [8.397, 0.099, 8.041], [8.035, 5.478, 8.403], [1.769, 1.801, 8.403], [2.43, 9.156, 8.403], [1.629, 5.617, 8.563], [7.234, 1.939, 8.563], [-3.976, 9.294, 8.563], [-1.095, 6.602, 8.94], [5.171, 10.279, 8.94], [4.511, 2.924, 8.94], [6.021, 6.318, 9.627], [-0.245, 2.64, 9.627], [0.416, 9.995, 9.627], [3.224, 7.218, 9.941], [8.83, 3.54, 9.941], [-2.381, 10.896, 9.941], [2.435, 3.68, 10.19], [-3.17, 7.358, 10.19], [8.04, 0.002, 10.19], [7.745, 5.377, 10.523], [2.14, 9.055, 10.523], [1.48, 1.699, 10.523], [1.988, 5.644, 10.801], [7.593, 1.966, 10.801], [-3.617, 9.322, 10.801], [6.507, 3.817, 10.868], [0.241, 0.139, 10.868], [0.902, 7.494, 10.868], [0.003, 5.094, 10.907], [6.268, 8.771, 10.908], [5.608, 1.416, 10.907], [-1.129, 6.899, 10.973], [5.136, 10.577, 10.973], [4.476, 3.221, 10.973], [-1.27, 3.499, 11.084], [4.995, 7.176, 11.084], [-0.61, 10.854, 11.084], [4.034, 5.303, 11.468], [9.639, 1.625, 11.468], [-1.571, 8.98, 11.468], [9.49, 5.302, 11.618], [3.884, 8.98, 11.618], [3.224, 1.624, 11.618], [6.647, 6.338, 12.188], [0.382, 2.66, 12.188], [1.042, 10.015, 12.188], [0.9, 3.356, 12.637], [7.165, 7.034, 12.637], [1.56, 10.712, 12.637], [1.669, 5.398, 12.843], [-3.936, 9.076, 12.843], [7.274, 1.719, 12.843], [5.157, 3.246, 13.146], [-0.448, 6.925, 13.146], [5.817, 10.603, 13.146], [5.966, 2.636, 13.197], [6.627, 9.994, 13.198], [0.361, 6.316, 13.198], [5.506, 4.145, 13.265], [-0.101, 7.825, 13.265], [11.109, 0.47, 13.265], [2.459, 5.389, 13.398], [-3.146, 9.068, 13.398], [8.063, 1.712, 13.398]], "held_atoms": [0, 1, 2, 3, 4, 5, 6, 7, 8, 9, 10, 11, 12, 13, 14, 15, 16, 17, 18, 19, 20, 21, 22, 23, 24, 25, 26, 27, 28, 29, 30, 31, 32, 33, 34, 35, 36, 37, 38, 39, 40, 41, 42, 43, 44, 45, 46, 47, 48, 49, 50, 51, 52, 53], "kicked_atoms": [132, 135, 138], "direction_of_the_kick": [0, 0, 1], "moves_of_over_0.2_Å_by_the_end_of_the_trial_at_1.59_eV": {"O 131": [0.08, -0.45, -0.01], "O 132": [0.34, -0.29, 3.01], "H 135": [0.03, -0.12, 2.26], "H 138": [0.53, -0.42, 3.12], "H 143": [0.11, -0.56, -0.06]}}, "run_times": ["r²SCAN relaxation in VASP (144 atoms): 893 s on 32 vCPUs (AMD EPYC).", "single point in VASP (r²SCAN), 9 runs (141 to 144 atoms): 164 to 1,443 s each on 32 vCPUs (AMD EPYC, Intel Xeon).", "single points of a free atom or molecule in VASP, in several spin states (r²SCAN), 5 runs (3 atoms): 32 to 170 s each on 16 vCPUs (AMD EPYC, Intel Xeon).", "a leg of a r²SCAN trajectory in VASP, 4 runs (144 atoms): 870 to 4,538 s each on 32 vCPUs (AMD EPYC, Intel Xeon).", "single points in VASP (r²SCAN, r²SCAN+rVV10, PBEsol, RPBE), 2 runs (141 to 144 atoms): 217 to 309 s each on 32 vCPUs (AMD EPYC, Intel Xeon).", "single points of a free atom or molecule in VASP, in several spin states (r²SCAN, r²SCAN+rVV10, PBEsol, RPBE) (3 atoms): 58 s on 16 vCPUs (AMD EPYC).", "r²SCAN single point in VASP, with Bader's charges by critic2 (144 atoms): 165 s on 32 vCPUs (AMD EPYC).", "single points in VASP (r²SCAN, HSE06), 2 runs (141 to 144 atoms): 1,088 to 1,145 s each on 32 vCPUs (AMD EPYC).", "single points of a free atom or molecule in VASP, in several spin states (r²SCAN, HSE06) (3 atoms): 49 s on 16 vCPUs (AMD EPYC)."]}